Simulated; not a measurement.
{"material": "amorphous SiO₂/largely crystalline HfO₂ with an oxide layer of 50% Mg and 50% Tm, at 3.6×10¹⁴ cations/cm²", "family": "thinner and thicker dipole layers between amorphous silica and largely crystalline hafnia", "design": {"dopant": "Mg", "codopant": "Tm", "share": 50, "cations": 4}, "added_cations_1e14_per_cm2": {"Mg": 1.81, "Tm": 1.81}, "method": "Learned potentials made this structure. NEP89 quenched the two films, and PET-MAD relaxed them, and then, with every mass set to 25 u, melted the middle of the stack at 5000 K, held it at 3200 K for 4.5 ps, cooled it to 1400 K in 9 ps and then to 100 K, and relaxed it. r²SCAN in our DFT code at 500 eV (PAW, Γ point, dipole correction) then relaxed it for up to 12 steps, towards 0.12 eV/Å. Atoms tagged 0 stayed where the potentials put them, and those tagged 2 moved as one body. The undoped stacks' and crystalline oxides' values were calculated beforehand in our DFT code, with the same PAW files. A threshold shift is the vacuum step of a blank, which is the same stack with a layer of HfO₂, less this stack's. The learned potential is poor for open 4f shells, so it melted Lu in place of Tm, and only the DFT relaxation tells the two apart. There Tm is trivalent, with its 4f electrons held in the core, so their levels are left out of the gap. The blank's layer has as many cations as this one. What HSE06 adds to the blank is taken from a blank with eight. No cell was tested for whether bonds still join the silica to the hafnia.", "check_against_measurements": "At this dose the method failed its check. With La, Al and Y, mean shifts from the blank were 0.165 V off, where predicting no shift gives 0.166, though the three came out in the measured order. From the stack with no layer, which wasn't the check's zero, they were 0.05 V off. The measured values were interpolated or scaled from other doses, and the other elements and quantities are unchecked at this one. Measured with Mg alone, in other stacks: −0.2 V (Ritzenthaler et al., ICICDT 2015) and −0.5 V (Sato et al., VLSI Symposium 2008), both at unknown doses. No measured shift was compared for Tm.", "limits": "There is no silicon channel, gate metal or fixed charge, and the layer was put at the interface by hand. The potentials have no explicit long-range electrostatics. PET-MAD's energies favour large dipoles more than r²SCAN's do, so it probably exaggerates differences between layers. The slab's free faces can set its gap. The melt's height is fixed by an assumed volume for each oxide, which the added thickness mostly repeats.", "note": "This is one small glass. Its step scatters from glass to glass by 0.6 to 1.2 V, depending on the layer, so only the mean of many is a prediction. A state's shares are as our DFT code divides it among the atoms, and another division would give other shares.", "caution": "Some of these results are doubtful; see the notes after them.", "zero_of_the_shifts": "The blank only adds HfO₂ to HfO₂, which should shift nothing, yet its vacuum step lies 0.21 ± 0.05 V from that of the stack with no layer, for an unknown cause. So the zero of these shifts is unsure by about that much, and those from the blank were mostly more negative than the measured ones.", "threshold_shift_of_all_cells_V": {"mean": -0.26, "standard_error": 0.084, "cells": 127, "mean_from_the_stack_with_no_layer": -0.047}, "r2SCAN": {"vacuum_step_hafnia_less_silica_eV": -1.123, "slab_gap_eV": 3.733, "highest_filled_state_shares": {"Si": 0.0, "O": 0.96, "Hf": 0.04, "Mg": 0.0, "Tm": 0.0}, "lowest_empty_state_shares": {"Si": 0.0, "O": 0.44, "Hf": 0.55, "Mg": 0.0, "Tm": 0.0}, "threshold_shift_V": -0.85, "largest_force_left_eV_per_angstrom": 0.08, "dopants": {"Mg": {"effective_coordination_number": 4.22, "oxygen_bond_angstrom": 1.983, "share_of_its_oxygens_on_Si": 0.78, "share_of_its_oxygens_on_Hf": 0.56}, "Tm": {"effective_coordination_number": 6.77, "oxygen_bond_angstrom": 2.305, "share_of_its_oxygens_on_Si": 0.62, "share_of_its_oxygens_on_Hf": 0.54}}, "Si_O_Si_bridges": 42, "oxygens_on_one_Si": 12, "O_O_bonds": 0}, "structure_from_the_learned_potentials": {"cell_angstrom": [10.5, 10.5, 28.0], "elements": "Si O O O O O Si Si Si O O Si O O O O Si O Si O O Si Si O O O Si O O Si O O Si Si O Si O Si O O Si Si Si O O O O O Si O O O O O O O O O Si O O O Si O Si O Si O O O Si O Hf Hf Hf O O O O O O O O O O O O Hf Hf Hf O O Hf Hf Hf O Hf Hf O Hf Hf O O O O O Hf O O O Hf Hf O Hf O O O Hf O Hf O O O O O O O O Hf O O O O O O Hf Hf Hf O Hf O O O O O O Mg Mg O Tm O Tm O", "tags": "111000101110100101011000000101000111100011001001010100101011011010010101222211222112211111121122212121211122111121112212211112222212212122211122111111111", "positions_angstrom": [[9.343, 6.112, 11.438], [9.106, 5.304, 10.073], [5.103, 9.744, 10.393], [1.648, 9.165, 5.869], [3.771, 7.743, 5.492], [7.476, 1.032, 6.132], [1.31, 10.074, 14.164], [8.667, 5.42, 8.546], [7.013, 4.433, 12.305], [1.333, 0.283, 12.716], [4.567, 2.822, 11.518], [5.131, 8.196, 6.278], [1.018, 8.448, 11.635], [7.151, 5.95, 8.426], [3.136, 3.356, 7.435], [9.041, 7.68, 11.488], [9.757, 3.975, 6.523], [8.305, 5.388, 12.473], [4.71, 3.02, 7.407], [2.631, 10.129, 10.545], [0.454, 5.757, 11.75], [0.182, 9.459, 6.485], [2.316, 7.725, 6.188], [6.136, 0.165, 8.155], [9.752, 8.157, 6.148], [8.655, 4.036, 7.712], [6.038, 0.501, 6.595], [3.823, 8.523, 12.445], [9.465, 2.635, 5.718], [1.356, 4.348, 11.483], [4.958, 1.707, 6.469], [1.26, 6.576, 5.769], [10.224, 6.617, 6.333], [3.787, 9.05, 10.923], [1.822, 8.541, 14.391], [5.778, 2.667, 10.403], [0.334, 10.364, 17.553], [5.891, 5.716, 7.437], [1.317, 1.88, 8.736], [0.708, 3.971, 7.24], [6.4, 10.383, 9.724], [4.208, 4.035, 12.534], [0.189, 0.71, 8.895], [9.818, 6.382, 7.905], [7.543, 10.346, 15.432], [0.458, 9.828, 8.061], [9.933, 0.17, 5.77], [6.594, 1.302, 10.485], [9.016, 1.282, 6.486], [1.616, 4.088, 9.864], [6.062, 6.858, 6.263], [0.065, 0.293, 10.437], [9.345, 1.273, 8.107], [4.539, 5.926, 8.328], [3.54, 7.611, 10.15], [2.402, 7.455, 7.798], [7.49, 9.496, 12.856], [9.585, 5.311, 5.595], [1.188, 9.987, 11.307], [2.866, 4.856, 12.024], [4.741, 8.423, 7.849], [6.445, 7.45, 11.543], [6.652, 9.632, 14.244], [5.104, 2.772, 8.951], [7.61, 8.503, 11.52], [5.697, 9.625, 5.772], [1.774, 3.389, 8.305], [0.769, 3.394, 12.666], [5.662, 4.224, 6.837], [10.35, 10.213, 14.767], [3.788, 7.325, 8.605], [7.642, 9.444, 10.164], [4.331, 4.565, 22.069], [7.831, 9.818, 22.087], [6.08, 1.901, 20.972], [7.831, 0.786, 20.694], [2.392, 1.877, 18.778], [1.867, 4.877, 14.984], [6.082, 8.523, 22.456], [4.332, 3.312, 20.484], [7.834, 8.567, 20.501], [3.561, 4.459, 17.396], [5.251, 10.461, 14.299], [6.078, 5.712, 22.501], [6.077, 0.466, 22.508], [4.254, 1.257, 16.573], [9.5, 4.968, 15.248], [7.576, 3.944, 15.405], [4.046, 6.021, 18.449], [3.815, 5.1, 15.478], [5.601, 9.148, 17.016], [4.331, 0.785, 20.687], [6.34, 7.263, 16.664], [1.042, 8.648, 18.433], [4.33, 9.819, 22.084], [0.83, 0.786, 20.687], [0.83, 4.566, 22.074], [7.744, 2.71, 18.381], [4.333, 8.564, 20.5], [2.365, 0.795, 17.067], [7.829, 4.565, 22.072], [8.248, 7.329, 16.43], [2.58, 0.469, 22.505], [6.049, 1.76, 18.862], [2.488, 0.42, 14.956], [0.648, 5.007, 17.655], [2.582, 7.155, 20.981], [9.577, 3.273, 22.447], [4.132, 6.892, 16.623], [9.709, 2.397, 18.792], [0.942, 3.247, 18.352], [9.467, 5.94, 17.143], [9.584, 8.525, 22.457], [6.093, 0.575, 17.103], [8.122, 4.546, 17.54], [9.227, 2.427, 15.412], [7.831, 6.04, 20.689], [9.58, 1.904, 20.976], [6.068, 5.34, 15.639], [9.582, 7.156, 20.982], [2.582, 5.714, 22.502], [6.718, 2.556, 16.48], [6.057, 8.115, 14.632], [8.06, 0.751, 17.749], [2.627, 9.3, 17.24], [2.582, 3.273, 22.439], [0.826, 3.313, 20.49], [9.582, 0.468, 22.508], [2.581, 1.902, 20.97], [7.83, 3.313, 20.487], [6.866, 3.806, 10.816], [9.58, 5.713, 22.502], [0.832, 6.038, 20.688], [2.473, 7.157, 18.894], [0.831, 8.564, 20.5], [0.42, 3.603, 14.748], [0.831, 9.82, 22.083], [6.081, 7.156, 20.98], [6.079, 3.271, 22.441], [9.353, 0.594, 16.204], [5.938, 6.664, 18.608], [3.774, 6.621, 14.146], [4.332, 6.038, 20.683], [2.581, 8.526, 22.454], [7.123, 3.41, 13.536], [1.136, 2.405, 16.412], [5.288, 7.149, 12.992], [4.161, 1.51, 14.585], [5.474, 5.107, 12.523], [3.828, 8.74, 15.383], [4.057, 3.44, 14.042], [2.105, 7.143, 12.815], [10.042, 7.392, 18.485]]}, "structure_after_r2SCAN": {"cell_angstrom": [10.5, 10.5, 28.0], "elements": "Si O O O O O Si Si Si O O Si O O O O Si O Si O O Si Si O O O Si O O Si O O Si Si O Si O Si O O Si Si Si O O O O O Si O O O O O O O O O Si O O O Si O Si O Si O O O Si O Hf Hf Hf O O O O O O O O O O O O Hf Hf Hf O O Hf Hf Hf O Hf Hf O Hf Hf O O O O O Hf O O O Hf Hf O Hf O O O Hf O Hf O O O O O O O O Hf O O O O O O Hf Hf Hf O Hf O O O O O O Mg Mg O Tm O Tm O", "tags": "111000101110100101011000000101000111100011001001010100101011011010010101222211222112211111121122212121211122111121112212211112222212212122211122111111111", "positions_angstrom": [[9.423, 6.164, 11.362], [9.167, 5.277, 10.05], [5.154, 9.79, 10.401], [1.648, 9.165, 5.869], [3.771, 7.743, 5.492], [7.476, 1.032, 6.132], [1.46, 10.228, 14.054], [8.667, 5.42, 8.546], [7.07, 4.531, 12.192], [1.561, 0.367, 12.578], [4.641, 2.898, 11.51], [5.131, 8.196, 6.278], [1.08, 8.484, 11.71], [7.151, 5.95, 8.426], [3.136, 3.356, 7.435], [9.158, 7.734, 11.318], [9.757, 3.975, 6.523], [8.358, 5.489, 12.406], [4.71, 3.02, 7.407], [2.636, 10.067, 10.376], [0.519, 5.81, 11.697], [0.182, 9.459, 6.485], [2.316, 7.725, 6.188], [6.136, 0.165, 8.155], [9.752, 8.157, 6.148], [8.655, 4.036, 7.712], [6.038, 0.501, 6.595], [3.86, 8.641, 12.424], [9.465, 2.635, 5.718], [1.45, 4.435, 11.425], [4.958, 1.707, 6.469], [1.26, 6.576, 5.769], [10.224, 6.617, 6.333], [3.823, 9.079, 10.881], [1.931, 8.705, 14.422], [5.832, 2.708, 10.376], [0.553, 10.643, 17.296], [5.891, 5.716, 7.437], [1.317, 1.88, 8.736], [0.708, 3.971, 7.24], [6.438, 10.424, 9.71], [4.289, 4.179, 12.441], [0.189, 0.71, 8.895], [9.818, 6.382, 7.905], [7.68, 10.621, 15.222], [0.458, 9.828, 8.061], [9.933, 0.17, 5.77], [6.639, 1.341, 10.477], [9.016, 1.282, 6.486], [1.663, 4.127, 9.824], [6.062, 6.858, 6.263], [0.076, 0.275, 10.433], [9.345, 1.273, 8.107], [4.539, 5.926, 8.328], [3.614, 7.61, 10.157], [2.402, 7.455, 7.798], [7.687, 9.616, 12.696], [9.585, 5.311, 5.595], [1.254, 9.989, 11.249], [2.96, 4.985, 11.907], [4.741, 8.423, 7.849], [6.58, 7.539, 11.436], [6.817, 9.841, 14.052], [5.104, 2.772, 8.951], [7.75, 8.585, 11.393], [5.697, 9.625, 5.772], [1.774, 3.389, 8.305], [0.939, 3.484, 12.637], [5.662, 4.224, 6.837], [10.465, 10.422, 14.553], [3.788, 7.325, 8.605], [7.724, 9.509, 10.034], [4.546, 4.876, 21.874], [8.046, 10.128, 21.892], [6.296, 2.211, 20.777], [8.046, 1.096, 20.499], [2.602, 2.139, 18.593], [1.999, 5.308, 14.705], [6.298, 8.834, 22.261], [4.547, 3.623, 20.289], [8.05, 8.877, 20.306], [3.651, 4.733, 17.279], [5.402, 10.641, 14.022], [6.294, 6.023, 22.306], [6.293, 0.777, 22.313], [4.481, 1.5, 16.34], [9.642, 5.244, 15.024], [7.742, 4.194, 15.221], [4.243, 6.3, 18.294], [3.974, 5.331, 15.36], [5.802, 9.411, 16.834], [4.546, 1.095, 20.492], [6.516, 7.52, 16.49], [1.256, 8.937, 18.24], [4.546, 10.13, 21.888], [1.046, 1.097, 20.492], [1.046, 4.877, 21.879], [7.983, 2.989, 18.182], [4.548, 8.875, 20.305], [2.596, 1.062, 16.889], [8.045, 4.875, 21.877], [8.42, 7.622, 16.224], [2.796, 0.78, 22.31], [6.272, 2.052, 18.677], [2.658, 0.591, 14.804], [0.813, 5.243, 17.332], [2.798, 7.466, 20.786], [9.793, 3.584, 22.252], [4.331, 7.139, 16.476], [9.953, 2.697, 18.582], [1.194, 3.555, 18.159], [9.636, 6.224, 16.902], [9.799, 8.836, 22.262], [6.298, 0.833, 16.96], [8.298, 4.842, 17.345], [9.453, 2.698, 15.304], [8.047, 6.351, 20.494], [9.795, 2.214, 20.781], [6.214, 5.558, 15.459], [9.798, 7.467, 20.787], [2.798, 6.024, 22.307], [6.944, 2.802, 16.312], [6.224, 8.334, 14.474], [8.271, 1.002, 17.57], [2.884, 9.594, 17.122], [2.797, 3.584, 22.244], [1.042, 3.624, 20.295], [9.797, 0.779, 22.313], [2.796, 2.213, 20.775], [8.046, 3.624, 20.292], [6.922, 3.868, 10.719], [9.796, 6.024, 22.307], [1.048, 6.348, 20.493], [2.674, 7.437, 18.706], [1.047, 8.874, 20.305], [0.62, 3.89, 14.662], [1.046, 10.13, 21.888], [6.297, 7.466, 20.785], [6.295, 3.582, 22.246], [9.514, 0.829, 16.001], [6.149, 6.93, 18.434], [3.975, 6.827, 14.058], [4.548, 6.349, 20.488], [2.796, 8.836, 22.259], [7.167, 3.511, 13.428], [1.444, 2.728, 16.211], [5.416, 7.317, 12.868], [4.32, 1.682, 14.354], [5.552, 5.237, 12.386], [4.022, 8.99, 15.188], [4.13, 3.649, 13.97], [2.142, 7.166, 12.952], [10.28, 7.66, 18.247]]}, "notes_on_the_results": {"known_limit": "Where our DFT code holds a lanthanide's 4f shell in the core, it uses pslibrary's PAW files with an added f projector. That projector was set by agreement with VASP, so a repeat in VASP isn't wholly independent. "}, "run_times": ["melt and quench of 2 cells with the learned potential PET-MAD, 64 runs (153 atoms): 1,889 to 3,567 s each on 4 vCPUs (AMD EPYC, Intel Xeon).", "r²SCAN relaxation in our DFT code, 128 runs (153 atoms): 100 to 646 s each on 16 vCPUs (AMD EPYC, Intel Xeon).", "HSE06 single point in our DFT code, 4 runs (153 atoms): 414 to 759 s each on 16 vCPUs (AMD EPYC)."]}